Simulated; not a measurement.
{"formula": "KH2ICl8", "space_group": "P-1", "property": "orbital make-up of the electronic states", "method": {"name": "r²SCAN+rVV10, with Löwdin's projections of the states", "program": "our DFT code", "known_error": "In our tests on 61 crystals, our DFT code and VASP agreed within 0.05 eV on a centre and 1 point on a share nine times in ten, but another choice of orbitals often changes a share by 10 to 60% of itself, and typically moves a centre by 0.1 eV, or by 0.3 for an early metal's d and 0.7 for a metal's p."}, "notes": ["Our DFT code projects the states on free atoms' orbitals, made orthogonal by Löwdin's method, and our own script averages over energy, so counts and shares are approximate.", "A shell's centre is the mean energy of the middle 80% of its filled states, over all its element's atoms, and its marks are the means around their 10% and 90% points. Its count includes its share of the bonds, so a formally empty shell has one too.", "Energies are from the valence-band top, and states are counted down to −12 eV, or −17 for K 3p, I 5p and Cl 3p. A shell may have gaps between its marks, so its centre is a mean and needn't be a level. Weight in a distant band can pull a mark far out, and the centre too.", "The shares of the highest filled and the lowest empty state are means over any states that are degenerate with them. Those within 0.3 eV can differ, since a flatter band nearby can outweigh that state.", "The rest of the states lies in shells that aren't named, such as most elements' outer s, or in no orbital, as between the atoms. Most metals' empty p shells aren't projected on, so their neighbours' counts and shares take in part of that weight.", "These states are calculated without spin–orbit coupling, which would split I 5p.", "The remaining notes are on the crystal's structure and ground state.", "The gap of a halide in r²SCAN+rVV10 is typically 25 to 35% too narrow, by our tests.", "With spin–orbit coupling a gap in r²SCAN+rVV10 is usually too narrow, so it needn't be nearer the real one than the gap without."], "values": {"filled_shells": {"K 3p": {"electrons_per_atom": 6.0, "centre_eV": -11.71, "lower_mark_eV": -11.8, "upper_mark_eV": -11.6}, "H 1s": {"electrons_per_atom": 0.4, "centre_eV": -5.14, "lower_mark_eV": -5.6, "upper_mark_eV": -4.7}, "I 5p": {"electrons_per_atom": 3.3, "centre_eV": null, "lower_mark_eV": null, "upper_mark_eV": -5.2}, "Cl 3p": {"electrons_per_atom": 5.4, "centre_eV": -1.7, "lower_mark_eV": -4.6, "upper_mark_eV": -0.6}}, "shares_within_0.3_eV_of_the_valence_band_top_percent": {"Cl 3p": 89, "the rest": 11}, "shares_within_0.3_eV_of_the_conduction_band_bottom_percent": {"Cl 3p": 50, "I 5p": 44, "the rest": 6}, "shares_of_the_highest_filled_state_percent": {"Cl 3p": 89, "the rest": 11}, "shares_of_the_lowest_empty_state_percent": {"Cl 3p": 48, "I 5p": 45, "the rest": 6}}, "structure": {"cell": {"a": 6.324, "b": 6.493, "c": 8.227, "alpha": 71.57, "beta": 78.07, "gamma": 81.13}, "sites": [["K", "1a", 0, 0, 0], ["H", "2i", 0.4581, 0.2686, 0.2068], ["I", "1g", 0, 0.5, 0.5], ["Cl", "2i", 0.0527, 0.5185, 0.7889], ["Cl", "2i", 0.1711, 0.8465, 0.3526], ["Cl", "2i", 0.361, 0.2833, 0.4768], ["Cl", "2i", 0.5095, 0.2169, 0.0618]], "relaxed_in": "r²SCAN+rVV10", "starting_structure": "a calculated one from the Alexandria database"}, "ground_state": {"method": "r²SCAN+rVV10", "program": "our DFT code", "energy_above_hull_meV_per_atom": 26, "magnetic_order": "none"}, "notes_on_the_results": {"notes": ["Part of I 5p lies far down, among the s bands, which pull its lower mark down to −14.4 eV, and can pull its centre too, which comes out at −6.42 eV, so neither is given as a value.", "The highest energy at which K 3p holds most of the states is −11.54 eV, and the next band begins 5.75 eV above that."]}, "run_times": {"this_property": ["Our DFT code, r²SCAN+rVV10 single point with density of states (12 atoms, 4×4×4 k-mesh, 648-point k-mesh for the density of states): 21 s on 16 vCPUs (AMD EPYC)."]}}